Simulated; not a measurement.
{"formula": "RbPuO(AsO4)", "space_group": "C2/c", "property": "refractive index and optical absorption", "method": {"name": "r²SCAN by independent particles, moved to HSE06's gap, without excitons, local fields, phonons or spin–orbit coupling", "program": "dft", "known_error": "We have no test on magnets, and in our tests on 54 other crystals with direct gaps over 1.2 eV, it missed the refractive index measured below the gap by 3% on average."}, "notes": ["Spin–orbit coupling, which is left out, splits a partly filled f shell, and may change the gap and this spectrum markedly.", "The onsets share the error of HSE06's gap. We have no test on such magnets, and in our tests on four magnetic dioxides of actinides HSE06 missed the measured gap by 0.3 eV on average.", "Coordinates of k are in the reciprocal axes of the conventional cell.", "The remaining notes are on the crystal's structure and ground state.", "A partly filled 5f shell has several states in r²SCAN, and a calculation can end in one that is up to 0.1 eV per atom above the lowest, with another gap and another ranking of the magnetic orders.", "r²SCAN puts the filled 5f levels of plutonium too high and the empty ones too low, so the real gap may be much wider than r²SCAN's, as it was by 1.5 to 2 eV in our tests of three dioxides.", "With spin–orbit coupling a gap in r²SCAN is usually too narrow, so it needn't be nearer the real one than the gap without.", "r²SCAN can choose the wrong magnetic order, or give one to a crystal that really has none."], "caution": "Some of these results are doubtful; see the notes after them.", "values": {"refractive_index_at_long_wavelengths": 1.85, "electronic_permittivity": 3.41, "refractive_index_at_589_nm": 1.91, "refractive_index_at_589_nm_by_polarisation": {"perpendicular to the bc plane": 1.75, "along b": 1.8, "along c": 2.16}, "birefringence_at_long_wavelengths": 0.307, "birefringence_at_589_nm": 0.415, "abbe_number": null, "onset_of_direct_absorption_at_1_per_μm_eV": 3.15, "onset_above_band_gap_eV": 0.42, "onset_of_direct_absorption_at_10_per_μm_eV": 3.24, "direct_absorption_at_589_nm_per_μm": 0, "efficiency_of_an_ideal_solar_cell_0.5_μm_thick_by_direct_absorption_percent": 3.0}, "structure": {"cell": {"a": 7.511, "b": 10.01, "c": 7.952, "beta": 115.59}, "sites": [["Rb", "4e", 0, 0.3354, 0.25], ["Pu", "4a", 0, 0, 0], ["As", "4e", 0, 0.6888, 0.25], ["O", "4e", 0, 0.0617, 0.25], ["O", "8f", 0.0839, 0.2134, 0.6246], ["O", "8f", 0.1823, 0.4125, 0.8953]], "relaxed_in": "r²SCAN", "starting_structure": "a calculated one from the Alexandria database"}, "ground_state": {"method": "r²SCAN", "program": "dft", "energy_above_hull_meV_per_atom": 27, "magnetic_order": "ferromagnetic", "kind_of_order_is_decided_in_this_method": false}, "notes_on_the_results": {"notes": ["Every transition is moved up by 1.80 eV, which makes the least direct gap 2.74 eV, as in HSE06. That is also its band gap, to within 0.02 eV.", "The transition across r²SCAN's least direct gap, at a point near k = (0.27, 0, −0.01), is forbidden or nearly so: its Kane energy 2|p|²/m is under 0.01 eV. No transition at that point up to 3.0 eV higher has a mean Kane energy of 1 eV.", "Direct absorption that is under 1 per μm, but can still matter in a thick piece, begins at the least direct gap of 2.74 eV.", "Some polarisation reaches 1 per μm at 3.13 eV, and at 3.39 eV all of them do, a spread of 0.26 eV. The first polarisation lies along c and the last perpendicular to the bc plane, 90° apart.", "Up to 10 eV, the mean ε₂, smoothed by 0.1 eV, has peaks of 2.4 at 3.3 eV, 2.8 at 7.4 eV and 2.7 at 9.2 eV.", "The mean index rises by 0.0709 from 656 to 486 nm, for an Abbe number of 12.9, which doesn't count, since the crystal absorbs at or near those wavelengths.", "Sunlight (AM1.5G) offers 3.8 mA/cm² above the band gap of 2.72 eV, of which a film 500 nm thick on a mirror, with no reflection at its front, absorbs 1.4. With only the radiative loss of a perfect absorber with that gap, a film's efficiency would be 3.0%. That is as uncertain as the absorption near the edge.", "The shift exceeds the gap that it corrects, so the strength of the absorption near the edge is uncertain. Where that absorption is strong, the index is uncertain too, even at long wavelengths. In a magnet one shift for all transitions is crude, and those within an ion's own shell, which colour many such crystals, are missing. Local fields, which are strong in a molecule or a molecular ion, would lower the index most along its bonds, and can halve the birefringence. With Pu, spin–orbit coupling could lower the edge by anything from almost nothing to about 1.2 eV, and no value from this spectrum is corrected for that. If p, d or f levels of Pu form a band edge, spin–orbit coupling mixes them, which can brighten a weak or forbidden transition, though not one that parity forbids, and can shrink the spread between polarisations. r²SCAN misplaces the f levels of Pu, so the transitions from or to them are unreliable.", "The remaining notes are on the crystal's structure and ground state.", "The ground state's moments on plutonium are the spins alone, without the orbital moments that spin–orbit coupling brings. The real moments on plutonium, and their order, may be quite different, or they may vanish.", "The magnetic order is undecided, since the lowest states are too close to rank with confidence."]}, "run_times": {"this_property": ["HSE06 single point with band energies, 2 runs (16 atoms, 30 k-points, bands at 6 k-points, spin-polarised): 6.4 to 7.0 min each on 16 vCPUs (Intel Xeon).", "PBEsol+U single point, 2 runs (16 atoms, 12 k-points, spin-polarised): 22 to 28 s each on 4 vCPUs (Intel Xeon).", "PBEsol+U search for the lowest filling of the orbitals (16 atoms, 12 k-points, spin-polarised, light settings): 66 s on 4 vCPUs (Intel Xeon).", "r²SCAN single point with independent-particle optics, 2 runs (16 atoms, 180 k-points, spin-polarised): 1.9 min (1 k-point for the optics, 46 empty bands) and 13 min (79 empty bands, k·p interpolation between the k-points) on 16 vCPUs (Intel Xeon).", "Together these used 7.8 vCPU-hours."]}}